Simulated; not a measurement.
{"formula": "CsAuI2Cl", "space_group": "I4/mmm", "property": "effective masses", "method": {"name": "r²SCAN+rVV10 without spin–orbit coupling or phonons, as the bare bands' conductivity masses, averaged over each edge's carriers at 300 K", "program": "The DFT code and BoltzTraP2 26.3.1", "known_error": "We have no test on the edges of a gap that may lie between d levels, whose masses depend strongly on the functional."}, "notes": ["A carrier's mass is the harmonic mean over directions.", "The distance to the next band is the least at one k-point, among the states within 0.1 eV of the edge.", "Spin–orbit coupling on its heavy atoms can change the masses markedly.", "Values are capped at 50 mₑ. A heavier mass is only rough, and the interpolation's noise can make it far too light.", "Coordinates of k are in the reciprocal axes of the conventional cell."], "caution": "The crystal's structure or ground state is in some doubt; see the notes after the results.", "values": {"electron_mass_mₑ": 0.19, "electron_masses_by_direction_mₑ": {"in the ab plane": 0.12, "along c": "over 50"}, "electron_density_of_states_mass_mₑ": 1.4, "effective_density_of_conduction_states_at_300_K_per_cm3": 4.4e+19, "conduction_bottom_at": "near k = (0.49, 0, 0.01)", "distance_to_the_next_conduction_band_eV": 2.18, "hole_mass_mₑ": 0.19, "hole_masses_by_direction_mₑ": {"in the ab plane": 0.13, "along c": 2.5}, "hole_density_of_states_mass_mₑ": 0.93, "effective_density_of_valence_states_at_300_K_per_cm3": 2.3e+19, "valence_top_at": "near k = (0.43, 0, 0.02)", "distance_to_the_next_valence_band_eV": 0.47}, "structure": {"cell": {"a": 8.15, "c": 11.101}, "sites": [["Cs", "4d", 0, 0.5, 0.25], ["Au", "2a", 0, 0, 0], ["Au", "2b", 0, 0, 0.5], ["I", "8h", 0.2323, 0.2323, 0], ["Cl", "4e", 0, 0, 0.291]], "relaxed_in": "r²SCAN+rVV10", "starting_structure": "a calculated one, made by putting other elements into a structure from the Materials Project or the Crystallography Open Database and relaxing it with the learned potential PET-OMat"}, "ground_state": {"method": "r²SCAN+rVV10", "program": "dft", "energy_above_hull_meV_per_atom": 5, "magnetic_order": "none"}, "notes_on_the_results": {"notes": ["Electrons, whose edge lies at a point near k = (0.49, 0, 0.01): 0.12 mₑ in the ab plane and 460 along c, with a harmonic mean of 0.19. Their density-of-states mass, with all bands and valleys, is 1.45 mₑ. At the edge's own wavevector, the next band lies 2.49 eV higher. Among the states within 0.1 eV of the edge, that vertical distance falls to about 2.18 eV.", "The remaining notes are on the crystal's structure and ground state.", "In our tests on compounds of Rh, Ir, Pd, Pt or Au with oxygen or a halogen, so narrow a gap in r²SCAN+rVV10 was typically 45 to 65% narrower than HSE06's, which may itself be too wide."]}, "run_times": {"this_property": ["r²SCAN+rVV10 single point with band energies, 2 runs (10 atoms, 75 k-points): 20 s (bands at 18 k-points) and 20 s (bands at 2 k-points) on 4 vCPUs (Intel Xeon).", "r²SCAN+rVV10 single point with band energies, 5 runs (10 atoms, 75 k-points): from 20 s to 37 s (both of those: bands at 320 k-points) on 16 vCPUs, summing to 2.6 min.", "BoltzTraP2, band interpolation and Boltzmann transport (10 atoms, 2 bands, 608 irreducible k-points): 7 s on 4 vCPUs (AMD EPYC).", "Together these used 45 vCPU-minutes."]}}